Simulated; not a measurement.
{"formula": "Sr4SnS5", "space_group": "I4", "property": "Pockels effect", "method": {"name": "r²SCAN perturbation theory for χ⁽²⁾, the Raman tensors and the Born charges, and r²SCAN+rVV10 finite displacements for the vibrations at Γ, in a clamped cell at 0 K and at low optical frequency", "program": "The DFT code, with our own scripts for combining those by Veithen, Gonze and Ghosez's formula", "known_error": "In our tests on ten bulk crystals with gaps over 1.5 eV in r²SCAN, a main entry was typically 16% from the measured one and 0.6 to 1.3 times it, but three or four times off against films of AlN and GaN, and other entries were rougher."}, "notes": ["r is in Voigt's notation, with x, y and z along a, b and c. Symmetry gives the entries that aren't listed, and all change sign in the inverted crystal.", "Each largest value is over all polarisations of the light and directions of the field. The field's sense, which isn't given, is the one that makes r positive, and its parts' signs follow that.", "A field E changes the refractive index n by −n³rE/2.", "Where a cation has a lone pair, as Pb, Bi and Sn can, r²SCAN can greatly overstate the polar distortion, as it did in PbTiO₃ and Sn₂P₂S₆.", "The values leave out spin–orbit coupling.", "The remaining notes are on the crystal's structure and ground state.", "The gap in r²SCAN+rVV10 is typically 20 to 30% too narrow, by our tests."], "structure": {"cell": {"a": 9.461, "c": 6.015}, "sites": [["Sr", "8c", 0.1014, 0.2993, 0], ["Sn", "2a", 0, 0, 0.4887], ["S", "2a", 0, 0, 0.0578], ["S", "8c", 0.0999, 0.3, 0.4983]], "relaxed_in": "r²SCAN+rVV10", "starting_structure": "a calculated one from the Alexandria database"}, "values": {"largest_r_pm_per_V": 11.1, "largest_n3r_pm_per_V": 151, "largest_n3r_over_the_permittivity_along_the_field_pm_per_V": 11.6, "of_the_largest_r": {"light_polarised": "along c", "field": "along c", "electrons_part_pm_per_V": 1.46, "ions_part_pm_per_V": 9.68, "clamped_permittivity_along_the_field": 13.0, "vibrations_that_give_most": [{"frequency_cm-1": 185, "part_pm_per_V": 3.36, "kinetic_energy": "78% on S and 13% on Sn"}, {"frequency_cm-1": 197, "part_pm_per_V": 2.84, "kinetic_energy": "77% on S and 21% on Sr"}, {"frequency_cm-1": 212, "part_pm_per_V": 2.52, "kinetic_energy": "90% on S"}]}, "r_pm_per_V": {"r33": -11.1, "r51": -2.18, "r13": -0.98, "r41": 0.43}, "electrons_parts_pm_per_V": {"r33": -1.46, "r51": -0.51, "r13": -0.54, "r41": 0.0}, "ions_parts_pm_per_V": {"r33": -9.68, "r51": -1.67, "r13": -0.43, "r41": 0.43}, "refractive_indices_for_light_polarised": {"across c": 2.3, "along c": 2.382}}, "ground_state": {"method": "r²SCAN+rVV10", "program": "dft", "energy_above_hull_meV_per_atom": 24, "magnetic_order": "none"}, "notes_on_the_results": {"notes": ["The electrons' response keeps r²SCAN's own gap, which is about 2.2 eV on its k-mesh, though a mesh can miss the band edges. The cell is clamped, as above its acoustic resonances, so the part that a piezoelectric strain adds is left out.", "The product n³r is largest for about the same light and field as r.", "The ratio of n³r to the clamped permittivity along the field is largest for about the same light and field as r."]}, "run_times": {"this_property": ["r²SCAN DFPT Raman tensors and χ⁽²⁾ with their ground state (10 atoms, 4×4×4 k-mesh, 8×8×8 k-mesh for the density and further k-points of its own for the field's response): 9.8 min on 16 vCPUs (Intel Xeon).", "r²SCAN+rVV10 finite-difference Γ-point phonons with their ground state (10 atoms, 48 k-points): 59 s on 16 vCPUs (Intel Xeon).", "r²SCAN DFPT permittivity and Born charges with their ground state (10 atoms, 48 k-points, 192-point k-mesh for the density and further k-points of its own for the field's response): 54 s on 16 vCPUs (AMD EPYC).", "Together these used 3.1 vCPU-hours."]}}